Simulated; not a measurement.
{"formula": "PrRu4P12", "space_group": "Im-3", "property": "relaxed structure and ground state", "method": {"name": "revPBE", "program": "our DFT code", "in_general": "The crystal is relaxed with density functional theory in our DFT code, a plane-wave PAW code, using revPBE, a GGA functional, with spin. DFT starts from a learned potential's guess (PET-MAD or PET-OMat) where that lies near the starting structure, and from the starting structure too where the guess goes far. A few collinear magnetic orders are tried wherever a moment survives, and the relaxation keeps the starting symmetry unless such an order lowers it. All this is at 0 K, for perfectly ordered crystals, without zero-point energy, spin–orbit coupling, a Hubbard U or long-range dispersion forces.", "caveats": ["Holding 4f in the core can leave false steps in formation energy against La and Lu, which keep it in the valence. We haven't measured them in revPBE. A frozen 4f shell overstates the lanthanides' contraction. In our r²SCAN tests against measured cells, insulators' volumes were typically 2% too large with Pr or Nd and 1 to 2% too small with Dy to Tm, against 0.5% too large with Y, La or Lu.", "Our PAW files hold the 4f electrons of Pr in the core, as those of a trivalent ion, so its 4f moments and levels are left out unless a method treats that shell by name."]}, "notes": ["Pr is calculated as trivalent, with its 4f electrons held in the core, so their moment and levels are left out. Its PAW file is pslibrary's, regenerated by Quantum ESPRESSO 7.5's atomic code with an added f projector that was set by agreement with VASP.", "Holding 4f in the core can leave false steps in formation energy against La and Lu, which keep it in the valence. We haven't measured them in revPBE. A frozen 4f shell overstates the lanthanides' contraction. In our r²SCAN tests against measured cells, insulators' volumes were typically 2% too large with Pr or Nd and 1 to 2% too small with Dy to Tm, against 0.5% too large with Y, La or Lu."], "structure": {"cell": {"a": 8.134}, "sites": [["Pr", "2a", 0, 0, 0], ["Ru", "8c", 0.25, 0.25, 0.25], ["P", "24g", 0, 0.1439, 0.3578]], "relaxed_in": "revPBE", "starting_structure": "a calculated one from the Materials Project", "before_relaxation": {"space_group": "Im-3", "cell": {"a": 8.072}, "sites": [["Pr", "2a", 0, 0, 0], ["Ru", "8c", 0.25, 0.25, 0.25], ["P", "24g", 0, 0.1434, 0.3584]]}}, "values": {"volume_Å3_per_atom": 15.83, "density_g_per_cm3": 5.66, "formation_energy_eV_per_atom": -0.635, "band_gap_eV": 0.0, "magnetic_order_without_4f_moments": "none"}, "notes_on_the_results": {"notes": ["Relaxed PrRu₄P₁₂: space group Im-3, 17 atoms in the primitive cell, 15.83 Å³ per atom, 5.66 g/cm³", "Neighbours: Pr has 12 P at 3.14 Å and 8 Ru at 3.52 Å. Ru has 6 P at 2.38 Å and 2 Pr at 3.52 Å [RuP₆ octahedron, angles 82 to 98°]. P has 2 P at 2.31 and 2.34 Å, 2 Ru at 2.38 Å and 1 Pr at 3.14 Å.", "Formation energy: −0.635 eV per atom, from double hcp Pr (space group P6_3/mmc), hcp Ru (space group P6_3/mmc) and black P (space group Cmce; measured enthalpies usually start from red P or else from white P, which lies higher).", "Magnetism: no moments survive from a start with parallel spins. Pr's 4f moment is left out, since its 4f electrons are held in the core.", "Band gap (revPBE): none, so it is a metal. The density of states at the Fermi level, averaged over about 0.1 eV, is 0.27 per eV per atom."]}, "run_times": {"this_calculation": ["The learned potential PET-OMat, first guess at the structure, which DFT may not use (17 atoms): 8 s on 4 vCPUs (AMD EPYC).", "Our DFT code, revPBE single point, 4 runs (17 atoms): from 3 s (5×5×5 k-mesh, light settings) to 19 s (32 k-points, spin-polarised) on 4 vCPUs, summing to 39 s.", "Our DFT code, revPBE relaxation (17 atoms, 6×6×6 k-mesh, 5 steps): 23 s on 16 vCPUs (Intel Xeon).", "Our DFT code, revPBE single point with band energies (17 atoms, 6×6×6 k-mesh, bands at 57 k-points): 11 s on 4 vCPUs (AMD EPYC).", "Together these used 10 vCPU-minutes."]}}